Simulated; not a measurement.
{"formula": "CaAl2", "space_group": "Imma", "property": "relaxed structure and formation energy", "method": {"name": "r²SCAN", "program": "dft", "known_error": "On alloys and other crystals with few anions or none in our tests, it missed measured formation enthalpies by 0.05 eV per atom and volumes by 1.5% on average. Its competing phases and elements may have used any of our builds. Put on one zero, their energies agreed within 0.13 meV per atom in nine of ten, but about one magnetic run in fifty ended in another state."}, "notes": ["A learned potential took the relaxation's first steps, and DFT finished it. No distortion of lower symmetry was looked for, except any that an order of spins or orbitals brings, so the crystal may be unstable against one.", "The hull is built from a list of measured and predicted phases of these elements, in the same method. Most of those were relaxed by a learned potential and then loosely by DFT, which in a few left the potential's cell as it was.", "The states at the Fermi level are averaged over about 0.1 eV.", "The formation energy is relative to fcc Ca and fcc Al."], "structure": {"cell": {"a": 4.626, "b": 7.455, "c": 7.868}, "sites": [["Ca", "4e", 0, 0.25, 0.0444], ["Al", "8h", 0, 0.0598, 0.6618]], "relaxed_in": "r²SCAN", "before_relaxation": {"source": "a calculated one from the Alexandria database", "space_group": "Imma", "cell": {"a": 4.614, "b": 7.461, "c": 7.926}, "sites": [["Ca", "4e", 0, 0.25, 0.0462], ["Al", "8h", 0, 0.0591, 0.6615]]}}, "values": {"formation_energy_eV_per_atom": -0.33, "energy_above_hull_meV_per_atom": 32, "cohesive_energy_eV_per_atom": 3.42, "band_gap_eV": 0.0, "states_at_fermi_level_per_eV_per_atom": 0.31, "unenhanced_sommerfeld_coefficient_mJ_per_K2_per_mol_of_atoms": 0.72, "density_g_per_cm3": 2.3, "volume_Å3_per_atom": 22.61, "magnetic_order": "none", "dimensions_of_bonding": 3, "is_polar": false, "nearest_neighbours_Å": {"Al–Al": 2.7, "Ca–Al": 3.16}, "neighbours": {"Ca": "12 Al at 3.16 to 3.40 Å and 4 Ca (2 at 3.79 and 2 at 3.98 Å)", "Al": "4 Al (3 at 2.70 and 1 at 2.84 Å) and 6 Ca at 3.16 to 3.40 Å"}, "lowest_mixture_of_other_formulas": [{"formula": "Ca7Al13", "space_group": "P-3m1", "share_of_atoms": 0.889, "formation_energy_eV_per_atom": -0.346, "structure_is_by_analogy": true}, {"formula": "CaAl4", "space_group": "I4/mmm", "share_of_atoms": 0.111, "formation_energy_eV_per_atom": -0.217, "structure_is_from": "the Materials Project"}], "energy_above_that_mixture_meV_per_atom": 2}, "measured": ["Measured on CaAl2 (Fd-3m): density 2.405 g/cm³ (X-ray density).", "Measured on CaAl2 (Fd-3m): formation enthalpy -100 kJ/mol.", "Measured on CaAl2 (Fd-3m): formation enthalpy -100 kJ/mol, or -0.346 eV/atom.", "Measured on CaAl2 (Fd-3m): volume 21.49 Å³/atom (diffraction)."], "notes_on_the_results": {"notes": ["The crystal lies 32 meV per atom above another structure of this formula, a measured one (COD 1010450) in space group Fd-3m. That structure has a formation energy of −0.363 eV per atom and 21.2 Å³ per atom, and is listed with 6 atoms in its primitive cell. On its own mesh of k-points, that structure's gap is zero in r²SCAN.", "The relaxed crystal is itself among the listed phases, one built by analogy with a form of SrAl₂.", "No moments survive from a start with parallel spins."]}, "run_times": {"relaxation_and_ground_state": ["The learned potential PET-MAD, first guess at the structure, which DFT may not use (6 atoms): 9 s on 4 vCPUs (AMD EPYC).", "r²SCAN single point, 4 runs (6 atoms): from 8 s (256 k-points, light settings) to 17 s (75 k-points, spin-polarised) on 4 vCPUs (Intel Xeon), summing to 55 s.", "r²SCAN relaxation (6 atoms, 288 k-points, 6 steps): 16 s on 4 vCPUs (Intel Xeon).", "r²SCAN single point with band energies (6 atoms, 360 k-points, bands at 231 k-points): 5 s on 16 vCPUs (AMD EPYC).", "Together these used 6.7 vCPU-minutes."]}}